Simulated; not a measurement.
{"formula": "AlAs", "space_group": "F-43m", "property": "the volume at which its energy is least, and the bulk modulus", "method": {"name": "AFQMC on the volume, starting from the crystal as relaxed in r²SCAN", "program": "Our DFT code; VASP 6.6.1", "by_quantity": ["bulk modulus: AFQMC, under hydrostatic pressure; in a supercell of 8 atoms, carried to the infinite crystal by the RPA", "volume: AFQMC; in a supercell of 8 atoms, carried to the infinite crystal by the RPA"], "in_general": "Auxiliary-field quantum Monte Carlo (AFQMC), without a constraint, in a supercell of up to 168 electrons, carried to the infinite crystal by Hartree–Fock and the random-phase approximation (RPA). It takes three volumes, without vibrations. For twelve simple crystals its volumes lay 0.9% above the measurements in Goldzak et al. (2022) on average, and r²SCAN's 1.2%. Its bulk moduli missed by 2% (at most 8%), and r²SCAN's by 3%. Our DFT code does the random walk, with harder atomic datasets than a ground state's, at their own cutoff. VASP gives Hartree–Fock and the RPA. Our own scripts choose the supercells, extrapolate in the basis and the k-mesh, and add the parts.", "caveats": ["Our DFT code calculated the energy by auxiliary-field quantum Monte Carlo (AFQMC) at 20.71, 22.89 and 25.29 Å³ per atom, in a supercell of 8 atoms at one k-point, with a basis made from PBEsol's orbitals. VASP carried it to the infinite crystal by the random-phase approximation (RPA) on Hartree–Fock orbitals.", "The errors are judged from the walk's noise, and from our tests on other crystals against measurements and in larger supercells.", "Correlation in the outer cores of Al and As is left out here, and in tests with the RPA that omission enlarged three compounds' volumes by 0.7 to 2.5%."]}, "notes": ["Our DFT code calculated the energy by auxiliary-field quantum Monte Carlo (AFQMC) at 20.71, 22.89 and 25.29 Å³ per atom, in a supercell of 8 atoms at one k-point, with a basis made from PBEsol's orbitals. VASP carried it to the infinite crystal by the random-phase approximation (RPA) on Hartree–Fock orbitals.", "The errors are judged from the walk's noise, and from our tests on other crystals against measurements and in larger supercells. The curve's shape is r²SCAN's: the volume takes only its slope from AFQMC, and the bulk modulus its curvature too."], "values": {"volume_by_AFQMC_in_Å³_per_atom": 22.9, "correction_by_AFQMC_to_the_volume_in_%": 0, "bulk_modulus_by_AFQMC_in_GPa": 79}, "structure": {"cell": {"a": 5.678}, "sites": [["Al", "4a", 0, 0, 0], ["As", "4c", 0.25, 0.25, 0.25]], "relaxed_in": "r²SCAN", "starting_structure": "a measured one from the Crystallography Open Database"}, "notes_on_the_results": {"notes": ["Volume by AFQMC: 22.90 ± 0.24 Å³ per atom, with the atoms at rest, which is all but the same as r²SCAN's 22.89. That makes a = 5.679 ± 0.020 Å.", "Bulk modulus by AFQMC: 79 ± 6 GPa, at that volume. On the same path r²SCAN gives 75 GPa, at its own volume.", "From the smallest volume to the largest, AFQMC's energy changes by −10 meV per atom, and r²SCAN's by −7. Of AFQMC's, Hartree–Fock gives −66, the RPA's correlation 80 and the walk −24.", "Found in the same way, and set against r²SCAN's, the volume with Hartree–Fock alone is about 3% larger, and with the RPA on Hartree–Fock orbitals it is about 1% smaller."], "on_the_method": {"uncertainty_of_the_calculation": {"bulk modulus": "6.0 GPa", "volume": "0.24 Å³ per atom"}}}, "run_times": {"this_calculation": ["Our DFT code, PBEsol ground state (2 atoms, 80 k-points): 2 s on 4 vCPUs (Intel Xeon).", "Our DFT code, r²SCAN relaxation in a fixed cell, 3 runs (2 atoms, 9×9×9 k-mesh, 1 step): 2 to 3 s each on 4 vCPUs (Intel Xeon), summing to 7 s.", "Our DFT code, free-projection AFQMC energy with its PBEsol orbitals, 3 runs (8 atoms, 1 k-point, 32 correlated electrons, 104 orbitals): from 1.9 min (statistical error of 0.6 meV per atom) to 3.3 min (statistical error of 0.5 meV per atom) on 16 vCPUs (Intel Xeon), summing to 7.2 min."]}}